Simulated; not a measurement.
{"formula": "Ba2FeO3Br", "space_group": "P4/nmm", "property": "electric field gradients and quadrupole couplings", "method": {"name": "r²SCAN+U+rVV10 (U = 2.5 eV on Fe)", "program": "dft", "known_error": "In our tests on 74 crystals, none a known magnet or with a U, 83 quadrupole couplings lay typically 10% from the measured ones, but small ones can be far off, and in four salts with nearly degenerate d orbitals Fe's Mössbauer splittings were mostly 1.6 to 3 times too large."}, "notes": ["The gradients are for atoms at rest. Vzz is the tensor's principal value of largest size. A coupling is the size of eQVzz/h, for the isotope's tabulated quadrupole moment Q (Stone, IAEA, INDC(NDS)-0833, 2021). A site's number counts its element's sites in the structure's order.", "The gradients are those of the magnetic state, whose order, uneven filling of the orbitals or slight distortion can give a site a gradient or an asymmetry that the structure's symmetry forbids. Where it makes a site's atoms differ, the largest is given. An NQR line leaves out the hyperfine field of that order, which would split it.", "The remaining notes are on the crystal's structure and ground state.", "In our tests on oxides, the gap in r²SCAN with a U missed measured ones by 0.5 eV on average, and was about as often too wide as too narrow.", "r²SCAN+U+rVV10 can choose the wrong magnetic order, or give one to a crystal that really has none."], "values": {"sites": {"Ba1": {"Vzz_1e21_V_per_m2": -5.12, "asymmetry": 0.0, "isotope": "137Ba", "quadrupole_coupling_size_MHz": 29.2, "highest_NQR_line_MHz": 14.6}, "Ba2": {"Vzz_1e21_V_per_m2": -2.01, "asymmetry": 0.0, "isotope": "137Ba", "quadrupole_coupling_size_MHz": 11.5, "highest_NQR_line_MHz": 5.73}, "Fe": {"Vzz_1e21_V_per_m2": 1.11, "asymmetry": 0.01}, "O1": {"Vzz_1e21_V_per_m2": 2.43, "asymmetry": 0.0, "isotope": "17O", "quadrupole_coupling_size_MHz": 1.5, "highest_NQR_line_MHz": 0.451}, "O2": {"Vzz_1e21_V_per_m2": 6.45, "asymmetry": 0.56, "isotope": "17O", "quadrupole_coupling_size_MHz": 3.99, "highest_NQR_line_MHz": 1.14}, "Br": {"Vzz_1e21_V_per_m2": 4.47, "asymmetry": 0.0, "Vzz_axis": "along c (towards a neighbouring Fe)", "isotope": "79Br", "quadrupole_coupling_size_MHz": 33.4, "highest_NQR_line_MHz": 16.7}}}, "structure": {"origin_choice": 2, "cell": {"a": 4.062, "c": 15.767}, "sites": [["Ba", "2c", 0.25, 0.25, 0.0921], ["Ba", "2c", 0.25, 0.25, 0.3309], ["Fe", "2c", 0.25, 0.25, 0.8026], ["O", "2c", 0.25, 0.25, 0.9222], ["O", "4f", 0.75, 0.25, 0.2178], ["Br", "2c", 0.25, 0.25, 0.5768]], "relaxed_in": "r²SCAN+U+rVV10 (U = 2.5 eV on Fe)", "starting_structure": "a calculated one from the Materials Project"}, "ground_state": {"method": "r²SCAN+U+rVV10", "program": "dft", "energy_above_hull_meV_per_atom": 0, "magnetic_order": "antiferromagnetic"}, "notes_on_the_results": {"notes": ["By Löwdin's projections, Br's p orbital along the axis of Vzz holds 1.79 electrons, and the two across it 1.79 each on average. These counts move charge from anions to cations, so they compare only between sites with like neighbours, and to about 0.03 electron. In our tests an imbalance of under 0.2 electron followed the gradient poorly."]}, "run_times": {"this_property": ["r²SCAN+U+rVV10 single point with electric field gradients (28 atoms, 80 k-points, spin-polarised): 18 s on 16 vCPUs (AMD EPYC).", "r²SCAN+U+rVV10 single point (28 atoms, 80 k-points, spin-polarised): 22 s on 16 vCPUs (AMD EPYC).", "Together these used 11 vCPU-minutes."]}}